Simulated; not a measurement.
{"formula": "CrCl2F4", "space_group": "C2/m", "property": "orbital make-up of the electronic states", "method": {"name": "r²SCAN+rVV10, with Löwdin's projections of the states", "program": "our DFT code", "known_error": "In our tests on 61 crystals, our DFT code and VASP agreed within 0.05 eV on a centre and 1 point on a share nine times in ten, but another choice of orbitals often changes a share by 10 to 60% of itself, and typically moves a centre by 0.1 eV, or by 0.3 for an early metal's d and 0.7 for a metal's p."}, "notes": ["Our DFT code projects the states on free atoms' orbitals, made orthogonal by Löwdin's method, and our own script averages over energy, so counts and shares are approximate.", "A shell's centre is the mean energy of the middle 80% of its filled states, over all its element's atoms, and its marks are the means around their 10% and 90% points. Its count includes its share of the bonds, so a formally empty shell has one too.", "What a shell has below the lowest energy that is counted, as in the 2s bands of N, O and F, is left out, so its count can be short.", "Energies are from the Fermi level, and states are counted down to −12 eV. A shell may have gaps between its marks, so its centre is a mean and needn't be a level. Weight in a distant band can pull a mark far out, and the centre too.", "Densities of states are of both spins, and are converged to about 5%, except beside narrow peaks and in dips. Those at the Fermi level are averaged over about 0.1 eV, so beside a steep edge they take in its tail.", "The rest of the states lies in shells that aren't named, such as most elements' outer s, or in no orbital, as between the atoms. Most metals' empty p shells aren't projected on, so their neighbours' counts and shares take in part of that weight.", "The remaining notes are on the crystal's structure and ground state.", "Without a U, r²SCAN+rVV10 can turn an insulating oxide or halide with moments into a metal.", "r²SCAN+rVV10 can give a metal moments that are too large, or that the real one lacks, and can choose the wrong order."], "caution": "The crystal's structure or ground state is in some doubt; see the notes after the results.", "structure": {"cell": {"a": 9.371, "b": 2.983, "c": 8.416, "beta": 115.93}, "sites": [["Cr", "2a", 0, 0, 0], ["Cl", "4i", 0.3859, 0, 0.421], ["F", "4i", 0.0917, 0, 0.2368], ["F", "4i", 0.3702, 0, 0.9978]], "relaxed_in": "r²SCAN+rVV10", "starting_structure": "a calculated one from the Alexandria database"}, "values": {"filled_shells": {"Cr 3d": {"electrons_per_atom": 3.8, "centre_eV": -3.14, "lower_mark_eV": -6.2, "upper_mark_eV": -0.2}, "Cl 3p": {"electrons_per_atom": 4.6, "centre_eV": -3.34, "lower_mark_eV": -6.3, "upper_mark_eV": -0.8}, "F 2p": {"electrons_per_atom": 5.5, "centre_eV": -4.11, "lower_mark_eV": -6.1, "upper_mark_eV": -2.5}}, "states_at_the_fermi_level_per_eV_per_atom": 0.47, "mean_states_per_eV_per_atom_in_ranges_from_the_fermi_level": {"−1.5 to 0 eV": 0.47, "−0.3 to 0 eV": 0.54, "0 to 0.3 eV": 0.32, "0 to 1.5 eV": 0.095}, "shares_at_the_fermi_level_percent": {"Cr 3d": 54, "F 2p": 26, "Cl 3p": 17, "the rest": 3}, "states_at_the_fermi_level_per_eV_per_atom_of_its_element": {"Cr 3d": 1.76, "Cl 3p": 0.28, "F 2p": 0.21}}, "ground_state": {"method": "r²SCAN+rVV10", "program": "our DFT code", "energy_above_hull_meV_per_atom": 52, "magnetic_order": "ferromagnetic", "kind_of_order_is_decided_in_this_method": false}, "notes_on_the_results": {"notes": ["Within 1.5 eV of the Fermi level the density of states, per eV and atom and averaged over about 0.1 eV, is highest (0.73) at −0.30 eV. It stays above half of that from −0.42 to +0.13 eV. Within 1.5 eV of the Fermi level it is lowest (0.000) at +1.45 eV.", "The remaining notes are on the crystal's structure and ground state.", "The crystal's relaxation began in space group P-1 with 7 atoms in the primitive cell, and ended within 0.03 Å of the higher symmetry of space group C2/m.", "The magnetic order is undecided, since the lowest states are too close to rank with confidence."]}, "run_times": {"this_property": ["Our DFT code, r²SCAN+rVV10 single point with density of states (7 atoms, 520 k-points, 2,898-point k-mesh for the density of states, spin-polarised): 60 s on 16 vCPUs (AMD EPYC)."]}}